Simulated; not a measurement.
{"formula": "SrYSe2F", "space_group": "P4/nmm", "property": "Bader charges", "method": {"name": "r²SCAN, with Bader's analysis of the density", "program": "our DFT code", "known_error": "In our tests on over 100 crystals, our DFT code's and VASP's mean charges of an element differed by 0.01 e in the median, and by about 0.3 e at most, in perchlorates, where our DFT code's match a calculation with all the electrons."}, "notes": ["Sites are numbered by element in the order of the structure's list, and are given only where an element's atoms differ by 0.05 e or more.", "A Bader charge is not an oxidation state: in a salt it's usually smaller, and in an alloy it also counts how the atoms share the space.", "Our own script averages the atoms' charges, and gives any maximum of the density on a bond between two like atoms of a non-metal or metalloid to those atoms."], "caution": "The crystal's structure or ground state is in some doubt; see the notes after the results.", "values": {"mean_charges_e": {"Sr": 1.64, "Y": 1.94, "Se": -1.36, "F": -0.86}, "charges_of_unlike_sites_e": {"Se1": -1.39, "Se2": -1.32}, "mean_basin_volumes_Å3": {"Sr": 17.7, "Y": 15.8, "Se": 37.0, "F": 14.0}}, "structure": {"origin_choice": 2, "cell": {"a": 4.103, "c": 14.429}, "sites": [["Sr", "2c", 0.25, 0.25, 0.0973], ["Y", "2c", 0.25, 0.25, 0.6223], ["Se", "2c", 0.25, 0.25, 0.4094], ["Se", "2c", 0.25, 0.25, 0.8025], ["F", "2a", 0.75, 0.25, 0]], "relaxed_in": "r²SCAN", "starting_structure": "a calculated one from the Alexandria database"}, "ground_state": {"method": "r²SCAN", "program": "our DFT code", "energy_above_hull_meV_per_atom": 93, "magnetic_order": "none"}, "notes_on_the_results": {"notes": ["The remaining notes are on the crystal's structure and ground state.", "In r²SCAN, a gap as narrow as this crystal's is often half the real one, or less."]}, "run_times": {"this_property": ["Our DFT code, r²SCAN single point with Bader charges (10 atoms, 243 k-points): 16 s on 4 vCPUs (AMD EPYC)."]}}